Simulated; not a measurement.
{"material": "Pb2Bi2Te5", "space_group": "P-3m1 (164)", "method": "Plane-wave PAW DFT in our DFT code, on a perfect, fully ordered crystal, which may really be disordered, or stable only at another pressure or temperature. The main method, r²SCAN, relaxed it at 0 K within its space group, and searched its primitive cell for a lower electronic or magnetic state. Its Fermi surface is in r²SCAN, PBEsol, LAK (the meta-GGA of Lebeda, Aschebrock and Kümmel), HSE06 and r²SCAN with spin–orbit coupling, all from that structure and any moments, with no further search. Spin–orbit coupling is left out unless it's named. The interpolated bands were cut into sheets at a row of energies, for a thermal mean at 295 K, and Chambers's formula was summed over the electrons' semiclassical orbits on them, without magnetic breakdown. Except in any section on phonons, the scattering isn't calculated. Every state is assumed to have either the same mean free path λ or the same relaxation time, whose size then cancels from the weak-field Hall coefficient. The Hall tensors for assumed scattering in r²SCAN, PBEsol, LAK and HSE06, at 295 K, and any bands' parts of them, come instead from further runs, in which our own code summed the weak-field limit of Chambers's formula over the sheets' triangles, with no orbits. Those sheets were cut at the usual accuracy.", "definitions": "The Hall tensor R is that of E = (R B) × J, and is negative for electrons. Its mean is a third of its trace. The Hall density is 1/|eR|, from that mean, and counts the carriers only for a single round pocket. ρλ is the resistivity times an equal path, and its mean is that of the mean conductivity. The Hall mobility is the size of the mean R over the mean resistivity, so in an anisotropic metal it mixes directions. It's left out where the anisotropy is extreme, or puts it above the mobility for every choice of axes. The ballistic conductance is per area of the named plane. x lies along a, y in the plane of a and b, and z at right angles to both.", "tests": "Our tests, as shares of a Hall tensor's largest component (or of 0.5e-10 m³/C, if that is more), for assumed scattering: in the main method, finer meshes and sheets moved about 4,000 metals' tensors at 0 K by a median 0.3%, about one in 100 by over 10%, and the worst by 56%. Our own sum over the triangles stands in for the orbits where the usual sheets failed, where ρλ differs over tenfold between directions, or where the tensors at 0 and 295 K lie very far apart. In PBEsol, VASP with BoltzTraP2 repeated 131 cells of up to 8 atoms within a median 2.5% for equal paths and 5% for equal times, though a tenth were over about 20% off, and the worst 73%. The finer settings moved the mean transverse magnetoresistance at 100 T nm by a median 0.3% of itself and up to 20%, where it's over 0.001%. HSE06's k-mesh is twice as coarse as the others', and neither it nor the phonons' meshes were tested.", "lab_check": "Our Hall coefficients missed their lab check, which was fixed beforehand for equal paths. In 15 nonmagnetic compounds at room temperature, two of them silicides and none an aluminide, the main method's differed from the measured ones by a median 59%, with one sign wrong, and 5 of 14 elements' signs were wrong too. For equal times the compounds' differed by 57%, with no sign wrong. With the phonons' own scattering they differed by 39%, with no sign wrong, in the 14 that gave a value. Most of the measurements are of films or were read off figures, and three doubtful ones were left out. Other studies of three of our worst misses, which we looked for only afterwards, differ from those used by up to tenfold and lie nearer to ours, so these figures may overstate our errors up to twofold.", "doubts": ["Dispersion may matter to its structure, and was left out, so any weakly bound layers or chains may lie too far apart.", "Some of these results are doubtful; see the notes after them."], "with_the_phonons'_scattering": "Its phonons weren't calculated, so its stability is unchecked too.", "Hall_coefficient_at_295_K_for_assumed_scattering_1e-10_m3_C": {"r²SCAN": {"equal_mean_free_paths": {"field along a": 180.0, "field along c": 182.0, "mean": 181.0}, "equal_relaxation_times": {"field along a": 142.0, "field along c": 237.0, "mean": 173.0}}, "PBEsol": {"equal_mean_free_paths": {"field along a": -37.5, "field along c": 235.0, "mean": 53.5}, "equal_relaxation_times": {"field along a": -14.0, "field along c": 218.0, "mean": 63.4}}, "LAK": {"equal_mean_free_paths": {"field along a": 429.0, "field along c": -46.8, "mean": 270.0}, "equal_relaxation_times": {"field along a": 388.0, "field along c": 200.0, "mean": 325.0}}, "HSE06": {"equal_mean_free_paths": {"field along a": 285.0, "field along c": 29.8, "mean": 200.0}, "equal_relaxation_times": {"field along a": 239.0, "field along c": 90.9, "mean": 189.0}}}, "no_result": {"r²SCAN with spin–orbit coupling": "It has a gap, or at least no Fermi surface that could be resolved at 0 K."}, "its_mean_for_equal_paths": {"sign": "All 4 methods with a value have it positive, though they share that assumption.", "range_across_methods_1e-10_m3_C": 216.0, "as_percent_of_their_mean_size": 120.0}, "from_that_mean": {"r²SCAN": {"sign": "as of holes", "Hall_density_1e22_per_cm3": 0.0346, "Hall_density_per_atom": 0.0127, "Hall_mobility_for_each_nm_of_path_cm2_V_s": 5.41}, "PBEsol": {"sign": "as of holes", "Hall_density_1e22_per_cm3": 0.117, "Hall_density_per_atom": 0.0428, "Hall_mobility_for_each_nm_of_path_cm2_V_s": 1.81}, "LAK": {"sign": "as of holes", "Hall_density_1e22_per_cm3": 0.0231, "Hall_density_per_atom": 0.00845, "Hall_mobility_for_each_nm_of_path_cm2_V_s": 6.67}, "HSE06": {"sign": "as of holes", "Hall_density_1e22_per_cm3": 0.0312, "Hall_density_per_atom": 0.0114, "Hall_mobility_for_each_nm_of_path_cm2_V_s": 4.15}}, "by_band_in_r²SCAN_for_equal_paths": {"about": "The bands near the Fermi level, upwards in energy, but for those with next to no part. Two that a screw axis sticks together on a face of the zone count as one.", "bands": [{"percent_of_the_conductivity": 52.1, "part_of_the_mean_Hall_coefficient_1e-10_m3_C": 659.0}, {"percent_of_the_conductivity": 47.8, "part_of_the_mean_Hall_coefficient_1e-10_m3_C": -478.0}, {"percent_of_the_conductivity": 0.1, "part_of_the_mean_Hall_coefficient_1e-10_m3_C": -0.364}, {"percent_of_the_conductivity": 0.0, "part_of_the_mean_Hall_coefficient_1e-10_m3_C": -0.012}]}, "magnetoresistance": {"about": "The rise of the resistivity in a field, in % and to no finer than 0.001, for equal paths. It depends only on the field times the path. A mean is over fields and currents along x, y and z. These values have no lab check.", "transverse_mean": {"r²SCAN": {"100 T nm": 19.0, "1000 T nm": 410.0}, "PBEsol": {"100 T nm": 20.0, "1000 T nm": 450.0}, "LAK": {"100 T nm": 20.0, "1000 T nm": 430.0}, "HSE06": {"100 T nm": 23.0, "1000 T nm": 560.0}}, "longitudinal_mean": {"r²SCAN": {"100 T nm": 13.0, "1000 T nm": 120.0}, "PBEsol": {"100 T nm": 15.0, "1000 T nm": 140.0}, "LAK": {"100 T nm": 12.0, "1000 T nm": 94.0}, "HSE06": {"100 T nm": 14.0, "1000 T nm": 100.0}}, "in_r²SCAN_at_100_T_nm": {"field along x": {"current along x": 7.6, "current along y": 12.0, "current along z": 14.0}, "field along y": {"current along x": 12.0, "current along y": 7.3, "current along z": 14.0}, "field along z": {"current along x": 31.0, "current along y": 31.0, "current along z": 24.0}}}, "Fermi_surface": {"r²SCAN": {"rho_lambda_1e-16_ohm_m2": {"along a": 256.0, "along c": 861.0, "mean": 334.0}, "mean_speed_1e5_m_s": 4.29, "ballistic_conductance_1e15_S_m2": {"(0001)": 0.0132, "(10-10)": 0.0263, "(11-20)": 0.0266, "(10-11)": 0.0259}}, "PBEsol": {"rho_lambda_1e-16_ohm_m2": {"along a": 224.0, "along c": 799.0, "mean": 295.0}, "mean_speed_1e5_m_s": 4.7, "ballistic_conductance_1e15_S_m2": {"(0001)": 0.0148, "(10-10)": 0.03, "(11-20)": 0.0303, "(10-11)": 0.0295}}, "LAK": {"rho_lambda_1e-16_ohm_m2": {"along a": 317.0, "along c": 919.0, "mean": 405.0}, "mean_speed_1e5_m_s": 4.03, "ballistic_conductance_1e15_S_m2": {"(0001)": 0.0112, "(10-10)": 0.0214, "(11-20)": 0.0216, "(10-11)": 0.021}}, "HSE06": {"rho_lambda_1e-16_ohm_m2": {"along a": 379.0, "along c": 1050.0, "mean": 482.0}, "mean_speed_1e5_m_s": 4.66, "ballistic_conductance_1e15_S_m2": {"(0001)": 0.00987, "(10-10)": 0.018, "(11-20)": 0.0181, "(10-11)": 0.0176}}}, "at_0_K": {"Hall_coefficient_1e-10_m3_C": {"r²SCAN": {"equal_mean_free_paths": {"field along a": 1060.0, "field along c": 296.0, "mean": 806.0}, "equal_relaxation_times": {"field along a": 872.0, "field along c": 382.0, "mean": 709.0}}, "PBEsol": {"equal_mean_free_paths": {"field along a": 929.0, "field along c": 1230.0, "mean": 1030.0}, "equal_relaxation_times": {"field along a": 704.0, "field along c": 812.0, "mean": 740.0}}, "LAK": {"equal_mean_free_paths": {"field along a": 1810.0, "field along c": -892.0, "mean": 907.0}, "equal_relaxation_times": {"field along a": 1700.0, "field along c": -365.0, "mean": 1010.0}}, "HSE06": {"equal_mean_free_paths": {"field along a": 1920.0, "field along c": 163.0, "mean": 1330.0}, "equal_relaxation_times": {"field along a": 1680.0, "field along c": 64.5, "mean": 1140.0}}, "r²SCAN with spin–orbit coupling": "It has a gap, or at least no Fermi surface that could be resolved at 0 K."}, "largest_change_of_a_component_with_finer_meshes_and_sheets_in_r²SCAN": {"equal_mean_free_paths": {"1e-10_m3_C": 3.5, "percent_of_the_largest_component": 0.3}, "equal_relaxation_times": {"1e-10_m3_C": 2.1, "percent_of_the_largest_component": 0.2}}}, "copper_calculated_likewise": {"Hall_coefficient_at_295_K_1e-10_m3_C": {"with_the_phonons'_scattering": {"r²SCAN": -0.399, "PBEsol": -0.389, "RPBE": -0.477}, "equal_mean_free_paths": {"r²SCAN": -0.357, "PBEsol": -0.358, "LAK": -0.35, "HSE06": -0.375}, "equal_relaxation_times": {"r²SCAN": -0.452, "PBEsol": -0.453, "LAK": -0.444, "HSE06": -0.472}}, "transverse_magnetoresistance_at_100_T_nm_percent": {"r²SCAN": 0.027, "PBEsol": 0.027, "LAK": 0.027, "HSE06": 0.028}}, "structure_in_r²SCAN": {"conventional_cell": {"lengths_A": [4.4704, 4.4704, 19.05], "angles_deg": [90.0, 90.0, 120.0]}, "primitive_vectors_A": [[4.4704, 0.0, 0.0], [-2.2352, 3.8715, 0.0], [0.0, 0.0, 19.05]], "fractional_sites": [["Pb", 0.0, 0.0, 0.3349], ["Pb", 0.0, 0.0, 0.6651], ["Bi", 0.3333, 0.6667, 0.1056], ["Bi", 0.6667, 0.3333, 0.8944], ["Te", 0.0, 0.0, 0.0], ["Te", 0.3333, 0.6667, 0.4181], ["Te", 0.6667, 0.3333, 0.5819], ["Te", 0.3333, 0.6667, 0.8058], ["Te", 0.6667, 0.3333, 0.1942]]}, "notes_on_the_results": {"doubts": ["In r²SCAN, PBEsol, LAK and HSE06 its Fermi surface is small, so a slight shift of its bands or slight doping could change these values greatly.", "It has a gap, or nearly one, in r²SCAN with spin–orbit coupling, so it may be no metal.", "In HSE06 the program found a gap on its coarse mesh, and warned that it may be false.", "In r²SCAN its bands' parts of the mean Hall coefficient for equal paths nearly cancel, so unequal scattering could change even its sign.", "In r²SCAN its ρλ differs 3.4-fold between directions, so a polycrystal's Hall coefficient can lie far from this mean."]}, "run_times": ["r²SCAN relaxation of the crystal, with a search for lower electronic states, in our DFT code (9 atoms): 98 s on 32 vCPUs (Intel Xeon).", "r²SCAN Fermi sheets at 295 K, with their orbits in a magnetic field, in our DFT code (9 atoms): 362 s on 16 vCPUs (Intel Xeon).", "r²SCAN Fermi sheets at 0 K, with their orbits in a magnetic field, in our DFT code, 2 runs (9 atoms): 49 to 63 s each on 16 vCPUs (Intel Xeon).", "PBEsol Fermi sheets at 295 K, with their orbits in a magnetic field, in our DFT code (9 atoms): 227 s on 16 vCPUs (Intel Xeon).", "PBEsol Fermi sheets at 0 K, with their orbits in a magnetic field, in our DFT code (9 atoms): 25 s on 16 vCPUs (AMD EPYC).", "LAK Fermi sheets at 295 K, with their orbits in a magnetic field, in our DFT code (9 atoms): 364 s on 16 vCPUs (Intel Xeon).", "LAK Fermi sheets at 0 K, with their orbits in a magnetic field, in our DFT code (9 atoms): 70 s on 16 vCPUs (Intel Xeon).", "HSE06 Fermi sheets at 295 K, with their orbits in a magnetic field, in our DFT code (9 atoms): 173 s on 16 vCPUs (AMD EPYC).", "HSE06 Fermi sheets at 0 K, with their orbits in a magnetic field, in our DFT code (9 atoms): 77 s on 16 vCPUs (Intel Xeon).", "r²SCAN with spin–orbit coupling Fermi sheets at 295 K, with their orbits in a magnetic field, in our DFT code (9 atoms): 166 s on 16 vCPUs (Intel Xeon).", "r²SCAN with spin–orbit coupling Fermi sheets at 0 K, with their orbits in a magnetic field, in our DFT code (9 atoms): 94 s on 16 vCPUs (Intel Xeon).", "r²SCAN Fermi sheets at 295 K, for the sum over their triangles, in our DFT code (9 atoms): 253 s on 16 vCPUs (Intel Xeon).", "PBEsol Fermi sheets at 295 K, for the sum over their triangles, in our DFT code (9 atoms): 238 s on 16 vCPUs (AMD EPYC).", "LAK Fermi sheets at 295 K, for the sum over their triangles, in our DFT code (9 atoms): 164 s on 16 vCPUs (AMD EPYC).", "HSE06 Fermi sheets at 295 K, for the sum over their triangles, in our DFT code (9 atoms): 269 s on 16 vCPUs (AMD EPYC)."]}